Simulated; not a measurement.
{"formula": "Li4TiMoO6", "space_group": "C2", "property": "refractive index and optical absorption", "method": {"name": "r²SCAN+U by independent particles, moved to HSE06's gap, without excitons, local fields, phonons or spin–orbit coupling", "program": "dft", "known_error": "We have no test on magnets, and in our tests on 54 other crystals with direct gaps over 1.2 eV, it missed the refractive index measured below the gap by 3% on average."}, "notes": ["In a magnet one shift for all transitions is crude, and those within an ion's own shell, which colour many such crystals, are missing.", "The onsets share the error of HSE06's gap. In our one test on a magnet of a 4d or 5d metal HSE06's gap was about 2 eV wider than the measured one, and in 44 magnetic insulators of 3d metals it missed by 0.7 eV on average.", "The remaining notes are on the crystal's structure and ground state.", "The gap in r²SCAN+U may be too narrow, but a U on Mo or W can also open a gap in a crystal that is really a metal.", "r²SCAN+U can choose the wrong magnetic order, or give one to a crystal that really has none."], "caution": "Some of these results are doubtful; see the notes after them.", "structure": {"cell": {"a": 5.188, "b": 8.818, "c": 5.14, "beta": 110.67}, "sites": [["Li", "2a", 0, 0, 0], ["Li", "2a", 0, 0.3161, 0], ["Li", "2a", 0, 0.6561, 0], ["Li", "2b", 0, 0.1611, 0.5], ["Ti", "2b", 0, 0.486, 0.5], ["Mo", "2b", 0, 0.8281, 0.5], ["O", "4c", 0.2265, 0.6551, 0.7301], ["O", "4c", 0.2399, 0.4836, 0.2704], ["O", "4c", 0.2413, 0.3366, 0.735]], "relaxed_in": "r²SCAN+U (U = 1.4 eV on Ti and 2.7 eV on Mo)", "starting_structure": "a calculated one from the Open Quantum Materials Database"}, "values": {"refractive_index_at_long_wavelengths": 2.16, "electronic_permittivity": 4.64, "refractive_index_at_589_nm": 2.29, "refractive_index_at_589_nm_by_polarisation": {"along c": 2.11, "nearly perpendicular to the bc plane": 2.34, "nearly perpendicular to the ac plane": 2.4}, "birefringence_at_long_wavelengths": 0.193, "birefringence_at_589_nm": 0.29, "abbe_number": null, "onset_of_direct_absorption_at_1_per_μm_eV": 2.08, "onset_above_band_gap_eV": 0.34, "onset_of_direct_absorption_at_10_per_μm_eV": 2.81, "direct_absorption_at_589_nm_per_μm": 1.2, "efficiency_of_an_ideal_solar_cell_0.5_μm_thick_by_direct_absorption_percent": 12.0}, "ground_state": {"method": "r²SCAN+U", "program": "dft", "energy_above_hull_meV_per_atom": 15, "magnetic_order": "antiferromagnetic"}, "notes_on_the_results": {"notes": ["Every transition is moved up by 0.20 eV, which makes the least direct gap 1.76 eV, as in HSE06. The band gap in HSE06 is 1.74 eV, and without phonons nothing is absorbed between the two.", "The transition across r²SCAN+U's least direct gap is forbidden or nearly so: its Kane energy 2|p|²/m is under 0.01 eV. The first transition at that point whose mean Kane energy is 1 eV or more lies 2.86 eV higher.", "Direct absorption that is under 1 per μm, but can still matter in a thick piece, begins at the least direct gap of 1.76 eV.", "Some polarisation reaches 1 per μm at 1.98 eV, but from 2.28 to 2.62 eV none does, and only at 2.67 eV do they all. The first polarisation lies at 16° from b and the last at 7° from c, 83° apart. In between, the strongest absorption falls back to 0.00 per μm, at 2.41 eV.", "Up to 9 eV, the mean ε₂, smoothed by 0.1 eV, has peaks of 0.22 at 2.1 eV, 1.9 at 2.9 eV, 5.1 at 5.4 eV and 7.7 at 8.0 eV.", "Light of 589 nm lies above the direct gap, so the index there is the real part of a complex one, which we haven't tested and which can change fast with the wavelength. The mean index rises by 0.1252 from 656 to 486 nm, for an Abbe number of 10.3, which doesn't count, since the crystal absorbs at or near those wavelengths.", "Sunlight (AM1.5G) offers 21.5 mA/cm² above the band gap of 1.74 eV, of which a film 500 nm thick on a mirror, with no reflection at its front, absorbs 9.2. With only the radiative loss of a perfect absorber with that gap, a film's efficiency would be 12.0%.", "A weaker band lies below the main absorption, and the onset at 1 per μm may be either's.", "HSE06 can hold up moments and open a false gap in a compound of a 4d or 5d metal that is really a metal, as many ruthenates and molybdates are."]}, "run_times": {"this_property": ["HSE06 single point with band energies, 2 runs (24 atoms, 32 k-points, bands at 1 k-point, spin-polarised): 34 to 39 s each on 16 vCPUs.", "PBEsol+U single point, 2 runs (24 atoms, 12 k-points, spin-polarised): 9 to 12 s each on 4 vCPUs (Intel Xeon).", "PBEsol+U search for the lowest filling of the orbitals (24 atoms, 12 k-points, spin-polarised, light settings): 52 s on 4 vCPUs (Intel Xeon).", "r²SCAN+U single point with independent-particle optics (24 atoms, 224 k-points, 150 bands, k·p interpolation between the k-points, spin-polarised): 3.3 min on 16 vCPUs (Intel Xeon).", "r²SCAN+U single point with independent-particle optics (24 atoms, 224 k-points, 1 k-point for the optics, 52 empty bands, spin-polarised): 3.1 min on 16 vCPUs (Intel Xeon).", "Together these used 2.1 vCPU-hours."]}}